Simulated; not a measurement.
{"formula": "La2Ni7", "space_group": "R-3m", "property": "magnetocrystalline anisotropy and orbital moments", "method": {"name": "r²SCAN with spin–orbit coupling, in the projected form, by second variation, summed by tetrahedra, without the spins' canting", "program": "dft", "known_error": "On 20 ferromagnetic metals in our tests, given their measured structures and orders, it had the measured easy direction for 16 and the anisotropy constant within a factor of two for 10, but another order can reverse its sign. r²SCAN has no unique form for spins that can tilt. On 60 random magnets with small cells, in the DFT code but with smearing, older PAW data and coarser k-meshes, the spin–orbit part in its multicollinear form, which we trust less, differed from the projected form's by a median of 21%, and had the other sign for 6."}, "notes": ["The anisotropy is for 0 K, and includes the dipolar energy. We haven't tested the orbital moments against measurements.", "An element's sites are numbered as they come in the structure.", "The remaining notes are on the crystal's structure and ground state.", "r²SCAN can give a metal moments that are too large, or that the real one lacks, and can choose the wrong order."], "values": {"anisotropy_constant_MJ_per_m3": 0.04, "anisotropy_energy_meV_per_magnetic_atom": 0.0094, "easy_axis": "c", "direction_is_clear_of_the_k_point_error": true, "spin_magnetisation_T": 0.12, "orbital_moments_μB": {"spins along c": {"La1": -0.003, "La2": -0.005, "Ni1": 0.006, "Ni2": 0.016, "Ni3": 0.015, "Ni4": 0.034, "Ni5": 0.012}, "spins along a": {"La1": -0.003, "La2": -0.005, "Ni1": 0.003, "Ni2": 0.023, "Ni3": 0.025, "Ni4": 0.032, "Ni5": 0.012}}}, "measured": ["Measured on La2Ni7 (P63/mmc): saturation moment per atom 0.08556 μB (in a saturating field, 4.2 K, magnetisation extrapolated from high field).", "Measured on La2Ni7 (P63/mmc): saturation moment per atom 0.06778 μB (polycrystal, in a saturating field, 5 K, magnetisation to 9 T)."], "structure": {"cell": {"a": 4.991, "c": 36.709}, "sites": [["La", "6c", 0, 0, 0.3539], ["La", "6c", 0, 0, 0.4494], ["Ni", "3a", 0, 0, 0], ["Ni", "6c", 0, 0, 0.1129], ["Ni", "6c", 0, 0, 0.2211], ["Ni", "9d", 0.5, 0, 0.5], ["Ni", "18h", 0.166, 0.834, 0.9413]], "relaxed_in": "r²SCAN", "starting_structure": "a calculated one from the Materials Project"}, "ground_state": {"method": "r²SCAN", "program": "dft", "energy_above_hull_meV_per_atom": 0, "magnetic_order": "ferromagnetic"}, "notes_on_the_results": {"notes": ["Spin–orbit coupling is added to the collinear state by second variation. In r²SCAN the spin moments within atomic spheres are La1 −0.04, La2 −0.06, Ni1 0.06, Ni2 0.29, Ni3 0.29, Ni4 0.47, Ni5 0.17 μB.", "The easy axis is c. Spins at right angles to it, along a, cost 0.0094 meV per magnetic atom more, so K = 0.0397 MJ/m³, to within about 0.0102 from the k-points and how they are summed.", "In meV per magnetic atom, the energy along a less that along c is made of +0.0142 from spin–orbit coupling in second variation with smearing, −0.0048 from removing the smearing and +0.0000 from the dipolar fields between the atoms (without a sample's shape). Half the change in each element's spin–orbit energy is La +0.0033, Ni +0.0103. That splits what two elements cause together equally between them, and would add up to the first part if second order were exact.", "Orbital moments are means over a site's atoms, projected on orthogonalised (Löwdin) atomic orbitals, in second variation, and positive where parallel to the atom's spin.", "The anisotropy field 2|K|/M would be 0.83 T and the hardness 1.86, but no field, magnetic hardness or energy product is given as a value where μ₀M is under 0.2 T.", "The dipolar part is summed over the spin density of the run without spin–orbit coupling. It leaves out each atom's field on itself, taking an atom to be all the points that lie nearest to it.", "In its projected form, r²SCAN sees the spin density only along the direction that is being tested, so a tilt of the spins away from that direction has no exchange field. Symmetry lets the spins cant when they lie along some of these directions. The projected form leaves out the energy of that canting, which can exceed the whole anisotropy, and reverse its sign.", "The finest k-mesh has 1,352 points. The directions' energies are summed on it by tetrahedra, which have no smearing but converge more slowly with the k-mesh. The density, the spin and orbital moments and the elements' shares have a Gaussian smearing of 0.1 eV. The PAW data and the cutoff, of 528 eV, are the defaults of the DFT code."]}, "run_times": {"this_property": ["r²SCAN single point (18 atoms, 169 k-points, spin-polarised): 29 s on 8 vCPUs (Intel Xeon).", "NumPy and SciPy, dipolar sum over the spin density: 10 s on 8 vCPUs (Intel Xeon).", "r²SCAN single point with force-theorem magnetic anisotropy, continued from the converged state, 2 runs (18 atoms, 169 k-points, spin-polarised): 88 s and 5.1 min (1,352-point k-mesh for the non-self-consistent bands) on 8 vCPUs (Intel Xeon).", "Together these used 58 vCPU-minutes."]}}